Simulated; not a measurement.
{"formula": "CsTl2AcCl6", "space_group": "R3", "property": "refractive index and optical absorption", "method": {"name": "r²SCAN with spin–orbit coupling, by independent particles, with the shift that would give HSE06's gap without the coupling, and without excitons, local fields or phonons", "program": "dft", "known_error": "In our tests it missed 15 measured gaps of compounds of Tl, Pb or Bi by 0.4 eV on average, mostly too low, and eight refractive indices were 4% too high."}, "notes": ["Each transition is smeared by 0.1 eV, which limits how well an onset is placed.", "In our tests on five halides of Tl or Pb, HSE06's gap with the coupling was 0.4 to 1.0 eV narrower than the measured one.", "The remaining notes are on the crystal's structure and ground state.", "Without spin–orbit coupling, the gap in r²SCAN+rVV10 of a halide of Tl or Pb is typically about 10% too narrow.", "With spin–orbit coupling a gap in r²SCAN+rVV10 is usually too narrow, so it needn't be nearer the real one than the gap without."], "caution": "The crystal's structure or ground state is in some doubt; see the notes after the results.", "values": {"refractive_index_at_long_wavelengths": 1.78, "electronic_permittivity": 3.18, "refractive_index_at_589_nm": 1.83, "refractive_index_at_589_nm_by_polarisation": {"across c": 1.84, "along c": 1.81}, "birefringence_at_long_wavelengths": 0.023, "birefringence_at_589_nm": 0.025, "abbe_number": 26, "onset_of_direct_absorption_at_1_per_μm_eV": 4.9, "onset_above_band_gap_eV": 0.2, "onset_of_direct_absorption_at_10_per_μm_eV": 4.9, "direct_absorption_at_589_nm_per_μm": 0, "efficiency_of_an_ideal_solar_cell_0.5_μm_thick_by_direct_absorption_percent": 0.0}, "structure": {"cell": {"a": 8.202, "c": 18.817}, "sites": [["Cs", "3a", 0, 0, 0], ["Tl", "3a", 0, 0, 0.2324], ["Tl", "3a", 0, 0, 0.7521], ["Ac", "3a", 0, 0, 0.5276], ["Cl", "9b", 0.0458, 0.7151, 0.1266], ["Cl", "9b", 0.0917, 0.3893, 0.298]], "relaxed_in": "r²SCAN+rVV10", "starting_structure": "a calculated one from the Alexandria database"}, "ground_state": {"method": "r²SCAN+rVV10", "program": "dft", "energy_above_hull_meV_per_atom": 94, "magnetic_order": "none"}, "notes_on_the_results": {"notes": ["Every transition is moved up by 0.51 eV, which without the coupling would make the least direct gap 5.32 eV, as in HSE06. The coupling narrows r²SCAN's least direct gap by 0.42 eV, to 4.39 eV, which the shift makes 4.90 eV. It narrows r²SCAN's band gap by 0.40 eV, and the same change turns the 5.10 eV in HSE06 into 4.70 eV.", "Up to 12 eV, the mean ε₂, smoothed by 0.1 eV, has peaks of 2.2 at 5.3 eV, 3.6 at 7.4 eV and 3.4 at 9.9 eV.", "Without the coupling, by the same functional and shift, absorption would reach 1 per μm at 5.32 eV, which is 0.22 eV above its band gap of 5.10 eV; the index at 589 nm would be 1.81; the Abbe number would be 28.4; a film's efficiency would be 0.0%.", "The remaining notes are on the crystal's structure and ground state.", "The crystal's relaxation moved far from the starting structure."]}, "run_times": {"this_property": ["r²SCAN single point, 2 runs (10 atoms): 13 s (3×3×3 k-mesh) and 45 s (5×5×5 k-mesh) on 4 vCPUs (Intel Xeon).", "r²SCAN single point with band energies, 2 runs (10 atoms, 3×3×3 k-mesh): 63 s (bands at 47 k-points) and 66 s (bands at 26 k-points) on 4 vCPUs (Intel Xeon).", "HSE06 single point with band energies (10 atoms, 16 k-points, bands at 2 k-points): 33 s on 16 vCPUs (Intel Xeon).", "r²SCAN+SOC single point with band energies (10 atoms, 3×3×3 k-mesh, with a search for the band edges over many further k-points): 1.9 min on 16 vCPUs (AMD EPYC).", "r²SCAN+SOC single point with independent-particle optics (10 atoms, 50 k-points, 1,350-point k-mesh for the optics, 150 empty bands): 62 min on 16 vCPUs (Intel Xeon).", "r²SCAN single point with independent-particle optics (10 atoms, 50 k-points, 1,350-point k-mesh for the optics, 75 empty bands): 1.7 min on 16 vCPUs (AMD EPYC).", "r²SCAN single point with independent-particle optics (10 atoms, 4×4×4 k-mesh, 75 empty bands, k·p interpolation between the k-points): 11 min on 4 vCPUs (Intel Xeon).", "Together these used 19 vCPU-hours."]}}